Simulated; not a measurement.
{"film": "amorphous Hf₂Si₂O₅N₂", "guest": "In", "charge": "+1", "method": "Plane-wave PAW DFT in our DFT code, at Γ, in fixed periodic cells with one added atom of the guest. Many starts were proposed by a learned potential, and r²SCAN found every structure here, with a cutoff of 330 eV, coarse grids and a held total spin. Energies are single points at those structures, with a free spin and the program's search for lower electronic states, in r²SCAN, r²SCAN+rVV10 and PBEsol at 570 eV, and in HSE06 and DD-PBE0 at 510 eV. (The cutoffs are smooth, and the program's warnings quote their upper ends, 10% higher.) Another method may prefer another site, spin or path than r²SCAN's. DD-PBE0 is PBE0 with 1/ε∞ of exact exchange, here 0.27. A full shell with a wide gap was tested for a magnetic state only in r²SCAN. There is no spin–orbit coupling, and no thermal or zero-point term. A cell's highest filled and lowest empty Kohn–Sham levels are given where they lie at the guest, shifted for its images, which can put them outside the gap.", "cells": "The film is modelled by 6 periodic cells, with no surface, which were chosen from 12 for a low energy, a wide gap and few dangling bonds. First the learned potential PET-MAD-S 1.6 quenched them from the melt at a median rate of about 70 K/ps, with springs to keep hot anions from pairing. r²SCAN, in an earlier build of our DFT code, then aged each by keeping whichever of over 100 local disturbances lowered it, and r²SCAN+rVV10 relaxed it to zero stress. This record uses 2 of them.", "check_against_measurements": "This film and charge haven't been checked. In the method's main check, which it missed, singly charged ions' barriers in SiO₂ and As₂Se₃ were about a quarter too low. Six looser comparisons were from 56% too low to 31% too high, and four disputed or doubtful measurements were missed by factors of 2 to 9.", "known_errors": "Cells' barriers scatter by a median 21% of their mean. A missed chain leaves a barrier too high, and a missed site too low. Searched twice as hard from another seed, 11 barriers under 2.8 eV moved by a mean of 7% (37% at worst). Higher ones are usually too high: 11 moved by a mean of 12% (39% at worst), mostly downwards. The RPA, at r²SCAN's structures, differed from 113 full shells' barriers by a mean of 4%, and VASP's r²SCAN from 14 barriers by 1%. In cells four times as large, 9 barriers at charge +1 moved by a mean of 1.4%, and 3 other saddles weren't found again. Real films have rarer and deeper traps, and other defects, than a few small cells do.", "film_alone": {"atoms_in_a_cell": {"Hf": 20, "N": 20, "O": 50, "Si": 20}, "density_g_per_cm3": 6.31, "r²SCAN_permittivity_at_Γ_as_a_median_of_three_cells": {"static": 11.9, "optical": 3.76}, "gap_at_Γ_eV": {"r²SCAN": 3.48, "r²SCAN+rVV10": 3.44, "PBEsol": 3.03, "HSE06": 4.38, "DD-PBE0": 5.3}}, "definitions": "A cell's barrier is the highest top on the lowest chain of hops found that takes the guest from its lowest site to a site at least 10 Å away, and counts from the lowest site. The search, in r²SCAN, pulled the guest from the low sites in many directions, ran elastic bands between some of them, converged the saddles that mattered, and relaxed to both sides of each. The other methods were run only at the first site and r²SCAN's one or two highest tops, so they can miss their own highest. It's that atom's own barrier, with no field and no other defect. The charge is the whole cell's, and the barrier has no correction for its images. The film's strain energy is that of its atoms as they stand, with the guest taken away, over the untouched film. Its lasting change compares the last site with the first, each emptied and relaxed. Two of the film's atoms count as bonded up to 0.33 Å over their covalent radii's sum, unless both are Si, Ge, B or P and they share two or more N, O or C neighbours. A bond is listed as broken or made only if their distance also changes by over 0.5 Å, and a metal's contacts with metals, Si or Ge aren't listed.", "this_charge's_mean_energy_over_the_stablest_at_mid-gap_eV": {"r²SCAN": 0.0, "HSE06": 0.0}, "methods_spread_percent_of_r²SCAN's": 12, "methods_agree_on_the_cells'_order": true, "by_cell": {"cell 1": {"search": "3 paths that a learned potential proposed, 803 pulls (48 of them drawing together atoms of the film that had lost a bond) and 24 bands met 202 sites and 47 converged saddles, in 26,895 force calls, of which the last 7,724 gained little or nothing.", "r²SCAN": {"lowest_site": {"film's_bonds_changed": {"broken": {"Hf–O": 13, "Hf–N": 2, "Si–O": 1}, "made": {"Hf–O": 13, "Hf–N": 6, "Si–O": 1}}, "neighbours_Å": "O 2.32, O 2.63", "guest's_Bader_charge_e": 0.82, "cell's_moment_μB": 0, "highest_filled_level": {"over_the_film's_valence_edge_eV": 0.15, "share_on_the_guest": 0.44}, "film's_strain_energy_eV": 0.15, "atoms_within_3.6_Å_of_the_guest_xyz": "O 0.98 -0.74 1.96; O -1.59 -1.86 0.98; N 2.26 -0.76 -1.42; O -1.96 -0.26 -1.97; Si -1.55 1.27 -2.20; O 2.00 1.68 1.55; O -0.03 1.43 -2.74; Si 2.35 0.19 2.09; Hf -0.73 -1.61 2.76; O -1.67 2.60 -1.26; O -0.07 -2.85 -1.83; O -0.90 3.06 1.30; O -1.83 0.25 2.94; Hf 1.97 0.75 -2.77"}, "highest_top": {"distance_from_the_lowest_site_Å": 6.9, "film's_bonds_changed_since_then": {"broken": {"Hf–O": 3, "Hf–N": 3}, "made": {"Hf–N": 2, "Hf–O": 2, "Si–O": 1}}, "neighbours_Å": "N 2.28, O 2.43, N 2.45, Si 2.90, Hf 2.98", "guest's_Bader_charge_e": 0.8, "cell's_moment_μB": 0, "highest_filled_level": {"over_the_film's_valence_edge_eV": 1.26, "share_on_the_guest": 0.32}, "film's_strain_energy_eV": 2.44, "atoms_within_3.6_Å_of_the_guest_xyz": "N 1.75 1.45 0.08; O 1.79 -1.45 0.79; N -0.93 -0.41 -2.23; O -0.61 -1.04 2.44; O 1.46 0.33 -2.35; N -0.68 -2.67 -0.39; O -0.14 1.77 2.15; Si -0.46 -2.04 -1.96; O -1.11 1.96 -1.77; Si 0.93 2.51 1.07; Si -1.18 0.44 2.62; Si -0.03 1.18 -2.74; Hf -2.59 0.71 -1.29; Hf 0.46 -2.55 1.71; N -2.52 0.84 1.69; Hf 3.21 0.01 0.60; O 1.16 -2.12 -2.27; O -0.18 3.54 0.32"}, "hops": [{"top_eV": 0.88, "neighbours_at_the_top_Å": "O 2.31, O 2.59, N 2.65, Si 3.02", "next_site_eV": 0.33, "neighbours_there_Å": "O 2.20, O 2.42, O 2.59, O 2.63, Hf 3.27", "guest_moves_Å": 3.4, "film's_largest_move_Å": 2.0, "lesser_sites_passed": 2}, {"top_eV": 1.65, "neighbours_at_the_top_Å": "O 2.12, O 2.40", "next_site_eV": 1.33, "neighbours_there_Å": "O 2.07, O 2.48, Si 2.80", "guest_moves_Å": 2.8, "film's_largest_move_Å": 0.8, "lesser_sites_passed": 1}, {"top_eV": 1.68, "neighbours_at_the_top_Å": "O 2.17, O 2.42, O 2.52, Hf 3.24", "next_site_eV": 0.92, "neighbours_there_Å": "N 2.24, O 2.32, O 2.39", "guest_moves_Å": 1.5, "film's_largest_move_Å": 1.6}, {"top_eV": 2.7, "neighbours_at_the_top_Å": "N 2.20, O 2.48, N 2.49, O 2.59, Hf 2.88", "next_site_eV": 2.16, "neighbours_there_Å": "N 2.18, O 2.43, O 2.47, Hf 2.79", "guest_moves_Å": 0.2, "film's_largest_move_Å": 1.0, "lesser_sites_passed": 1}, {"neighbours_at_the_top_Å": "N 2.28, O 2.43, N 2.45, Si 2.90, Hf 2.98", "next_site_eV": 2.42, "neighbours_there_Å": "O 2.14, N 2.17, O 2.39, Hf 2.81, Hf 3.30", "guest_moves_Å": 3.7, "film's_largest_move_Å": 1.2, "lesser_sites_passed": 1}, {"top_eV": 2.8, "neighbours_at_the_top_Å": "O 2.11, N 2.41, Hf 2.79, Hf 3.13", "next_site_eV": 0.49, "neighbours_there_Å": "O 2.33", "guest_moves_Å": 3.7, "film's_largest_move_Å": 0.8}], "film's_bonds_changed_at_the_end": {"broken": {"Hf–N": 2}, "made": {"Hf–N": 2, "Si–O": 1}}, "lasting_change_in_the_film_eV": 0.46}}, "cell 2": {"search": "2 paths that a learned potential proposed, 226 pulls and 9 bands met 56 sites and 17 converged saddles, in 7,918 force calls, of which the last 4,685 gained little or nothing.", "r²SCAN": {"lowest_site": {"film's_bonds_changed": {"broken": {"Hf–O": 1}, "made": {"Hf–O": 1}}, "neighbours_Å": "O 2.25, O 2.28, O 2.37, Hf 3.11", "guest's_Bader_charge_e": 0.83, "cell's_moment_μB": 0, "film's_strain_energy_eV": 1.28, "atoms_within_3.6_Å_of_the_guest_xyz": "O 0.42 2.02 -0.90; O 0.15 1.59 1.62; O -1.59 0.69 -1.62; O -2.18 0.63 1.52; Si -0.86 2.16 -1.85; Si -1.13 1.27 2.57; Hf 1.59 -2.47 1.03; O 2.91 -0.97 0.58; O 2.73 1.71 -0.05; Si -2.00 -0.58 -2.62; Hf 1.32 3.08 0.80; N -1.88 -2.19 -1.96; O -3.11 -1.50 0.47; N -0.42 -0.83 -3.37; O 0.54 -2.09 2.75; Hf 3.21 -0.02 -1.42"}, "highest_top": {"distance_from_the_lowest_site_Å": 11.2, "film's_bonds_changed_since_then": {"broken": {"Hf–N": 2, "Hf–O": 3}, "made": {"Hf–O": 4}}, "neighbours_Å": "O 2.31, O 2.58, O 2.61, O 2.63, Hf 2.82", "guest's_Bader_charge_e": 0.8, "cell's_moment_μB": 0, "highest_filled_level": {"over_the_film's_valence_edge_eV": 0.52, "share_on_the_guest": 0.28}, "film's_strain_energy_eV": 2.27, "atoms_within_3.6_Å_of_the_guest_xyz": "O 1.46 -0.56 1.70; O 1.02 2.02 1.23; O -0.76 -2.22 -1.13; O -2.30 0.97 0.82; N 1.42 0.98 -2.14; Si 1.07 0.86 2.44; Hf -0.27 2.00 -1.97; N 2.72 -1.08 -0.83; N -1.59 -1.99 1.67; Si -0.97 -2.90 0.32; O -1.29 0.31 -2.81; Hf -0.27 -1.34 -2.87; N -0.50 0.79 3.07; Si 2.90 0.62 -1.43; O 0.55 -3.20 0.88; Hf 2.48 -2.12 0.91; Hf -2.40 -0.14 2.41; Si 0.12 3.39 1.07; O -2.73 1.83 -1.42; N -0.65 3.51 -0.42"}, "hops": [{"top_eV": 2.75, "neighbours_at_the_top_Å": "O 2.26, O 2.28, O 2.33, O 2.58, Hf 2.77", "next_site_eV": 0.12, "neighbours_there_Å": "N 2.62", "guest_moves_Å": 6.1, "film's_largest_move_Å": 0.6, "lesser_sites_passed": 2}, {"top_eV": 3.55, "neighbours_at_the_top_Å": "N 2.13, N 2.37, O 2.58, Hf 2.75", "next_site_eV": 3.06, "neighbours_there_Å": "N 2.19, N 2.20, O 2.35, Hf 2.82", "guest_moves_Å": 3.4, "film's_largest_move_Å": 1.6, "lesser_sites_passed": 1}, {"neighbours_at_the_top_Å": "O 2.31, O 2.58, O 2.61, O 2.63, Hf 2.82", "next_site_eV": 2.98, "neighbours_there_Å": "O 2.17, O 2.37, O 2.38, Hf 2.82", "guest_moves_Å": 2.2, "film's_largest_move_Å": 1.8, "lesser_sites_passed": 4}], "film's_bonds_changed_at_the_end": {"broken": {"Hf–O": 2}, "made": {"Hf–O": 1}}, "lasting_change_in_the_film_eV": 0.0}}}, "run_times": ["further relaxations at one charge, in r²SCAN at the searches' cutoff, in our DFT code, 2 runs (111 atoms): 64 to 78 s each on one H100.", "a stretch of the search for hops, in r²SCAN at the searches' cutoff, in our DFT code, 5 runs (111 atoms): 379 to 2,059 s each on one H100.", "searches for saddles and their ends with a learned potential, and not DFT, 4 runs (111 atoms): 275 to 970 s each on one shared H100.", "saddles from proposed paths, in r²SCAN at the searches' cutoff, in our DFT code, 2 runs (111 atoms): 68 to 125 s each on one H100.", "bands that could complete a lower chain, in r²SCAN at the searches' cutoff, in our DFT code (111 atoms): 45 s on one H100.", "single points in r²SCAN, with the search for lower states, in our DFT code, 7 runs (110 to 111 atoms): 147 to 1,187 s each on 8 vCPUs (AMD EPYC 9755).", "single points in r²SCAN, then r²SCAN+rVV10, then PBEsol, with the search for lower states, in our DFT code, 5 runs (111 atoms): 213 to 316 s each on 8 vCPUs (AMD EPYC 9755).", "single points in HSE06, then DD-PBE0, with the search for lower states, in our DFT code, 5 runs (111 atoms): 17 to 24 s each on one H100.", "relaxations of the film with the guest taken out, in r²SCAN at the searches' cutoff, in our DFT code, 2 runs (110 atoms): 514 to 525 s each on 4 vCPUs (AMD EPYC 9755)."]}